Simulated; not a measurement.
{"step": "SiBrCl* → SiBr* + Cl*", "face": "NbSi₂(10-12)", "about": "Part of a network of reactions for the thermal atomic layer deposition of NbSi2 on itself. The slab was cut from the crystal at rev-vdW-DF2's lattice (a = 4.810, c = 6.607 Å), and is 7.6 Å thick, with its lowest 52% of atoms held and Si outermost. In rev-vdW-DF2 it had the lowest surface energy, by only 1 to 3%, of 24 endings of 6 low-index faces that aren't polar, each in its smallest cell, at chemical potentials midway between those of the film's equilibria with its two neighbouring solids. In rev-vdW-DF2's tests of this slab with Cl, CO and an adatom, a finer k-mesh than the energies' moved an energy of adsorption by up to 0.006 eV (0.5%), a wider cell (where the site was the same) by 0.01 eV (1.0%), and more held layers by 0.03 eV (2.5%), where the percentages are of those energies' mean size.", "method": "Plane-wave PAW DFT in our DFT code. rev-vdW-DF2 made the structures and vibrations, from starts that learned potentials proposed, and r²SCAN+rVV10, optB88-vdW and RPBE are single points on those structures. optB88-vdW is close kin to rev-vdW-DF2, so their agreement shows little, and RPBE has no dispersion, so it binds large fragments too weakly. A star marks what is adsorbed. Each fragment is alone in its cell on a clean face, where a film that grows is crowded and rough. Energies are electronic, with no zero-point energy unless they say so. The slab is Nb27Si60, with its lowest 45 atoms held, in a cell of 1.53 nm² by 25 Å, with a dipole correction. Its k-mesh is 2×2 shifted for structures and 3×3 shifted for energies, which are extrapolated from a Gaussian smearing of 0.2 eV. Each energy had a search for lower electronic states. rev-vdW-DF2's also tested for a magnet, and the other methods have spin only where it found one. Wavenumbers are with the slab held still, so by the reduced mass the stretch of a bond to one of its atoms is too low, by up to about half where that atom is much the lighter. Reactants and products are each at their lowest found, and apart, from runs that aren't among those timed here. Atoms count as bonded within 1.22 times the sum of their covalent radii plus 0.1 Å, and hollows of different stacking aren't told apart.", "search": "The learned potential PET-MAD began 18 scans and 40 guesses with the bonds half made, and refined the lowest, which it also tried at 24 other places. Another learned potential climbed from 32 copies of the lowest tops. DFT tried 4 of the lowest paths, and a lower one may exist. Moves between sites and conformers are taken to be faster than the step. One calculator jumped between all these structures, which is the likely cause of any warning on its trajectory's energy.", "known_errors": ["Against 15 barriers of small molecules on Ru, Rh, Ir and NiAl, derived from measurements (three are those of functionals that match molecular beams, one of them RPBE), the mean absolute error was 0.41 eV (46% of the mean size) in rev-vdW-DF2, 0.50 (55%) in r²SCAN+rVV10, 0.35 (39%) in optB88-vdW and 0.16 (18%) in RPBE. On average rev-vdW-DF2 put the 7 from the gas 0.56 eV (77%) too low, the 5 splittings on the surface 0.29 eV (31%) too low and the 3 recombinations 0.28 eV (22%) too high. In rev-vdW-DF2, 29 differences between them of over 0.2 eV (0.87 on average) were 58% off, and 86% had the right sign. So rev-vdW-DF2 missed our pass mark (0.2 eV and 25%, with differences under 50% off and 85% right in sign). RPBE met it. Trends between faces are barely tested. No measured case had a halogen, a precursor or a large ligand, or was on Mo or a silicide.", "A random 162 steps were searched again on PET-MAD alone, about three times as hard and from another seed. In rev-vdW-DF2 its top was over 0.1 eV lower (about 14% of a typical barrier) in 24, and that much higher in 11. Only 10 of the lower ones were converged saddles that lead to the products, and those were at most 0.5 eV lower.", "As a test of the program alone, VASP made r²SCAN+rVV10 single points on the same structures for 1099 steps of smaller fragments without spin. Its barriers differed from our DFT code's by a mean 0.004 eV (0.6% of their mean size), and by at most 0.03."], "outcome": "The top is a saddle that was converged on DFT's forces, with a negative curvature along its mode. DFT relaxations from its two sides gave the structures before and after it. Those could stop at 0.05 eV/Å, so either may be a shelf and no true minimum.", "top_above_the_reactants_eV": {"rev-vdW-DF2": 0.23, "r²SCAN+rVV10": 0.3, "optB88-vdW": 0.24, "RPBE": 0.3, "range": "0.07 eV, 26% of their mean size (0.07 eV without RPBE)"}, "reaction_energy_eV": {"rev-vdW-DF2": -0.91, "r²SCAN+rVV10": -1.0, "optB88-vdW": -0.84, "RPBE": -0.85, "range": "0.16 eV, 18% of their mean size (0.16 eV without RPBE)", "signs": "agree"}, "rates": {"about": "By transition-state theory, at kT/h over the highest in free energy of the top and the two sides, with no tunnelling, diffusion or count of equivalent paths. Where two fragments meet, a constant is per site, and is to be multiplied by both coverages. The adsorbate's atoms vibrate harmonically on a rigid slab, with imaginary modes and those under 50 cm⁻¹ raised to that, which understates the entropy of what is loosely bound.", "°C": [200, 300, 400], "forward": {"rev-vdW-DF2_zero_point_change_to_the_top_eV": -0.01, "rev-vdW-DF2_prefactor_over_the_top_at_300_°C_per_s": "2.0e+12", "log10_rate_constant_per_s": {"rev-vdW-DF2": [10.0, 10.4, 10.7], "r²SCAN+rVV10": [9.2, 9.8, 10.2], "optB88-vdW": [9.8, 10.3, 10.6], "RPBE": [9.2, 9.7, 10.1], "range": [0.8, 0.7, 0.6], "range_without_RPBE": [0.8, 0.6, 0.5]}}, "backward": {"rev-vdW-DF2_zero_point_change_to_the_top_eV": -0.02, "rev-vdW-DF2_prefactor_over_the_top_at_300_°C_per_s": "6.7e+12", "log10_rate_constant_per_s": {"rev-vdW-DF2": [0.8, 3.0, 4.5], "r²SCAN+rVV10": [-0.8, 1.6, 3.3], "optB88-vdW": [1.5, 3.5, 4.9], "RPBE": [0.7, 2.9, 4.4], "range": [2.3, 1.9, 1.6], "range_without_RPBE": [2.3, 1.9, 1.6]}}}, "in_rev-vdW-DF2": {"apart": {"SiBrCl*": "Si to 1 Nb and 1 Si; Br to 1 Nb", "Cl*": "Cl to 1 Nb and 1 Si", "SiBr*": "Si to 2 Nb and 2 Si"}, "along_the_path": {"before": {"eV_against_the_top_on_the_structures_mesh": -0.1, "parting_Cl1–Si2_Å": 2.2, "bonded": "Cl to 1 Nb; Si to 1 Nb and 1 Si"}, "top": {"eV_against_the_top_on_the_structures_mesh": 0.0, "parting_Cl1–Si2_Å": 2.49, "bonded": "Cl to 1 Nb and 1 Si; Si to 1 Nb and 1 Si"}, "after": {"eV_against_the_top_on_the_structures_mesh": -1.01, "parting_Cl1–Si2_Å": 4.64, "bonded": "Cl to 1 Nb and 1 Si; Si to 2 Nb and 1 Si"}}, "at_the_top": {"bonds_to_the_slab_Å": {"Cl1–Si(s)": [2.55], "Cl1–Nb(s)": [2.69], "Si2–Si(s)": [2.37], "Si2–Nb(s)": [2.52]}, "own_bonds_Å": {"Cl1–Si2": 2.49, "Si2–Br3": 2.23}, "bader_charge_e": -0.5, "bader_charges_e": {"Cl1": -0.62, "Si2": 0.74, "Br3": -0.62}, "work_function_eV": {"clean": 4.98, "with_it": 4.91}, "d_band_centre_of_the_bonded_atoms_when_clean_eV": 0.62, "largest_move_of_a_slab_atom_Å": 0.23, "wavenumbers_cm-1": "111i 32 37 100 121 147 205 212 461", "structure_Å": "Cl1 0.00 0.00 1.67; Si2 -0.90 2.25 1.11; Br3 -1.33 3.00 3.17; Nb(s) 1.26 -0.08 -0.70; Si(s) -1.09 -1.38 -0.17; Nb(s) -0.08 2.81 -1.21; Si(s) -2.69 1.66 -0.31"}}, "run_times": ["a search for a fragment's poses with the learned potential PET-MAD (90 atoms): 447 s on 16 vCPUs (AMD EPYC).", "a search for a step's saddles with the learned potential PET-MAD (90 atoms): 777 s on 16 vCPUs (AMD EPYC).", "rev-vdW-DF2 search for a saddle and its ends in our DFT code, with the learned potential PET-MAD choosing the steps, 2 runs (90 atoms): 313 to 905 s each on 16 vCPUs (AMD EPYC).", "rev-vdW-DF2 relaxation of a slab in our DFT code (87 atoms): 33 s on 16 vCPUs (AMD EPYC).", "rev-vdW-DF2 single point on a slab in our DFT code, with a search for lower electronic states, 3 runs (87 to 90 atoms): 16 to 281 s each on 16 vCPUs (AMD EPYC).", "r²SCAN+rVV10 single point on a slab in our DFT code, with a search for lower electronic states, 2 runs (87 to 90 atoms): 89 to 211 s each on 16 vCPUs (AMD EPYC).", "optB88-vdW single point on a slab in our DFT code, with a search for lower electronic states, 2 runs (87 to 90 atoms): 48 to 65 s each on 16 vCPUs (AMD EPYC).", "RPBE single point on a slab in our DFT code, with a search for lower electronic states, 2 runs (87 to 90 atoms): 24 to 61 s each on 16 vCPUs (AMD EPYC).", "searches for saddles and their ends with a learned potential, and not DFT (90 atoms): 23 s on one shared H100.", "rev-vdW-DF2 force constants of an adsorbate by finite differences in our DFT code (90 atoms): 205 s on 16 vCPUs (AMD EPYC)."]}